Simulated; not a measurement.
{"series": "H, at the dangling bond that H186 leaves in a stack of Si₃N₄ on the polar faces of Al₀.₂₅Ga₀.₇₅N, and in stacks of the same bonding, by the channel's share of Al", "what_changes": "the channel's share of Al", "about": "These values are gathered from the members' own records, and the series may have further members that aren't given here. A pair of members is compared in the methods that have both. The methods disagree on it if two put it in opposite orders, each by more than any stated margin, and it's otherwise too close to tell if one is within that margin. Signs are counted likewise. A percentage is null where the mean size is within the margin. Agreement between methods doesn't show that they're right.", "quantities": [{"quantity": "the binding energy against the free atoms or radicals, in eV, with the Fermi level at mid-gap in the material that each member names", "methods_and_checks": [{"for": ["0%: a dangling bond on N, backed by two Si, with GaN"], "about": "Plane-wave PAW DFT, with waves that fade out about a cutoff of 510 eV and end at 561, the one k-point (¼, ¼, ¼) and 0.01 eV of Gaussian smearing. The meta-GGA r²SCAN and the screened hybrid HSE06 each relaxed all the atoms, at a fixed lattice. The learned potential PET-MAD proposed the forms. Each defect is in its lowest held charge, and a group such as OH is whole unless a note says otherwise. A layer's band edges are calculated apart, in the same functional on a k-mesh, and lined up by the potential at its inner atoms. They are the bulk material's, and lack a thin layer's confinement, though a monolayer's are those of the lone sheet. A crystal's have r²SCAN's shift from spin–orbit coupling, which nothing else has, and a glass's lie in the tails of its bands. Against 10 measured activation energies of H₂'s reaction with dangling bonds and of the H's loss, with zero-point terms, HSE06 was 0.35 eV off on average (16% of their size). That missed our marks, but beat predicting no change between like cases. The others' mean misses were: HISS 0.36 eV (17%), r²SCAN 0.39 eV (18%). At the Si and Ge of a channel, its barriers counted from H₂ in the gas were on average 0.33 eV too low (21%), and its energies to free an H atom 0.48 eV too high (18%). Some of the measured barriers count from H₂ dissolved in the oxide, which could move that first error by 0.1 eV (6%) either way. Those are all in Si, SiGe, SiC or SiO₂, and no other material's, passivant's or step's energy was checked. r²SCAN's anharmonic X–H stretches were on average 2.6% from 12 measured ones, some of them on free surfaces. That failed our check, as it did no better between like cases than predicting no change. Against 10 measured levels of dangling bonds at Si and SiC under SiO₂, HSE06 was 0.58 eV off on average (28% of the gap). That failed our check, as it did no better between like cases than predicting no change. On Si its +1/0 levels were on average 0.31 eV too low (28%), and its 0/−1 levels 0.13 eV too high (12%). On SiC those of a C adatom over a second-layer C, which may not be the measured centre, were 2.01 eV too high (62%). On the hollow site, which was tried afterwards, its +1/0 level was 0.43 eV too low (13%), and its 0/−1 level 0.92 eV too high (28%). Against 46 measured levels of main-group defects in bulk crystals, placed in the middle of such stacks' channels, HSE06 gave a value for 43, and was 0.13 eV off on average (7% of the gap). That missed our marks, but beat predicting no change between like cases. Against 24 measured levels of transition metals placed likewise, HSE06 was 0.18 eV off on average (13% of the gap). That passed our check. Against 9 measured levels in insulators, which are less surely assigned, HSE06 gave a value for 7, and was 0.54 eV off on average (8% of the insulator's calculated gap), mostly too low. That missed our marks, but beat predicting no change between like cases. Against 36 measured valence offsets at insulators, HSE06 was 0.73 eV off on average (36% of their size), mostly too low. That missed our marks, but beat predicting no change between like cases. HSE06's isotropic hyperfine couplings were a median of 22% from 9 measured ones. That missed our marks, but beat predicting no change between like cases. For Si₃N₄ on the polar faces of GaN, the HSE06 barrier for holes from amorphous Si₃N₄ into GaN, at its (0001) face, is 0.10 eV (23%) over the median of 4 laboratories' measurements, which span 1.6 eV. For Si₃N₄ on the polar faces of GaN, the HSE06 barrier for holes from GaN into amorphous Si₃N₄, at its (000-1) face, is 0.51 eV (11% of the latter layer's calculated gap) under the median of 2 laboratories' measurements. At the nitride's K centre (a dangling bond on Si with three N behind it), HSE06 had the neutral's spin on that Si, as measured, at 6 of 6 sites, and the measured negative U at 2 of 6 sites (with no value at 1). The mean of its two levels was 1.22 eV too low (27% of the gap). This is no independent check. "}, {"for": ["25%: a dangling bond on N, backed by two Si, with Al₀.₂₅Ga₀.₇₅N"], "about": "Plane-wave PAW DFT, with waves that fade out about a cutoff of 510 eV and end at 561, the one k-point (¼, ¼, ¼) and 0.01 eV of Gaussian smearing. The meta-GGA r²SCAN and the screened hybrid HSE06 each relaxed all the atoms, at a fixed lattice. The learned potential PET-MAD proposed the forms. Each defect is in its lowest held charge, and a group such as OH is whole unless a note says otherwise. A layer's band edges are calculated apart, in the same functional on a k-mesh, and lined up by the potential at its inner atoms. They are the bulk material's, and lack a thin layer's confinement, though a monolayer's are those of the lone sheet. A crystal's have r²SCAN's shift from spin–orbit coupling, which nothing else has, and a glass's lie in the tails of its bands. Against 10 measured activation energies of H₂'s reaction with dangling bonds and of the H's loss, with zero-point terms, HSE06 was 0.35 eV off on average (16% of their size). That missed our marks, but beat predicting no change between like cases. The others' mean misses were: HISS 0.36 eV (17%), r²SCAN 0.39 eV (18%). At the Si and Ge of a channel, its barriers counted from H₂ in the gas were on average 0.33 eV too low (21%), and its energies to free an H atom 0.48 eV too high (18%). Some of the measured barriers count from H₂ dissolved in the oxide, which could move that first error by 0.1 eV (6%) either way. Those are all in Si, SiGe, SiC or SiO₂, and no other material's, passivant's or step's energy was checked. r²SCAN's anharmonic X–H stretches were on average 2.6% from 12 measured ones, some of them on free surfaces. That failed our check, as it did no better between like cases than predicting no change. Against 10 measured levels of dangling bonds at Si and SiC under SiO₂, HSE06 was 0.58 eV off on average (28% of the gap). That failed our check, as it did no better between like cases than predicting no change. On Si its +1/0 levels were on average 0.31 eV too low (28%), and its 0/−1 levels 0.13 eV too high (12%). On SiC those of a C adatom over a second-layer C, which may not be the measured centre, were 2.01 eV too high (62%). On the hollow site, which was tried afterwards, its +1/0 level was 0.43 eV too low (13%), and its 0/−1 level 0.92 eV too high (28%). Against 46 measured levels of main-group defects in bulk crystals, placed in the middle of such stacks' channels, HSE06 gave a value for 43, and was 0.13 eV off on average (7% of the gap). That missed our marks, but beat predicting no change between like cases. Against 24 measured levels of transition metals placed likewise, HSE06 was 0.18 eV off on average (13% of the gap). That passed our check. Against 9 measured levels in insulators, which are less surely assigned, HSE06 gave a value for 7, and was 0.54 eV off on average (8% of the insulator's calculated gap), mostly too low. That missed our marks, but beat predicting no change between like cases. Against 36 measured valence offsets at insulators, HSE06 was 0.73 eV off on average (36% of their size), mostly too low. That missed our marks, but beat predicting no change between like cases. HSE06's isotropic hyperfine couplings were a median of 22% from 9 measured ones. That missed our marks, but beat predicting no change between like cases. For Si₃N₄ on the polar faces of Al₀.₂₅Ga₀.₇₅N, the HSE06 barrier for holes from Al₀.₂₅Ga₀.₇₅N into amorphous Si₃N₄, at its (0001) face, is 0.83 eV (19% of the latter layer's calculated gap) under one laboratory's measurement. For Si₃N₄ on the polar faces of Al₀.₂₅Ga₀.₇₅N, the HSE06 barrier for electrons from Al₀.₂₅Ga₀.₇₅N into amorphous Si₃N₄, at its (0001) face, is 0.70 eV (94%) over one laboratory's measurement. At the nitride's K centre (a dangling bond on Si with three N behind it), HSE06 had the neutral's spin on that Si, as measured, at 6 of 6 sites, and the measured negative U at 2 of 6 sites (with no value at 1). The mean of its two levels was 1.22 eV too low (27% of the gap). This is no independent check. "}], "members": [{"member": "0%: a dangling bond on N, backed by two Si, with GaN", "note": "At mid-gap HSE06 has the charge −1 when bare, and 0 with the passivant. ", "HSE06": 4.44, "HISS": 4.57, "r²SCAN": 4.27}, {"member": "25%: a dangling bond on N, backed by two Si, with Al₀.₂₅Ga₀.₇₅N", "note": "At mid-gap HSE06 has the charge −1 when bare, and 0 with the passivant. ", "HSE06": 4.44, "HISS": 4.58, "r²SCAN": 4.27}], "agreement": {"margin": 0.05, "all methods": {"on_each_member's_sign": {"agree": 2, "disagree": 0}, "on_each_pair's_order": {"agree": 0, "disagree": 0, "too_close_to_tell": 1}}, "HISS against HSE06": {"on_each_member's_sign": {"agree": 2, "disagree": 0}, "on_each_pair's_order": {"agree": 0, "disagree": 0, "too_close_to_tell": 1}, "mean_difference": 0.135, "mean_absolute_difference_as_percent_of_the_mean_size": 3.0, "mean_absolute_difference_in_changes_between_members_as_percent_of_their_mean_size": null}, "r²SCAN against HSE06": {"on_each_member's_sign": {"agree": 2, "disagree": 0}, "on_each_pair's_order": {"agree": 0, "disagree": 0, "too_close_to_tell": 1}, "mean_difference": -0.17, "mean_absolute_difference_as_percent_of_the_mean_size": 3.8, "mean_absolute_difference_in_changes_between_members_as_percent_of_their_mean_size": null}}}, {"quantity": "the energy that passivation takes up, in eV, with atoms exchanged with their elements and the Fermi level at mid-gap in the material that each member names", "methods_and_checks": [{"for": ["0%: a dangling bond on N, backed by two Si, with GaN"], "about": "Plane-wave PAW DFT, with waves that fade out about a cutoff of 510 eV and end at 561, the one k-point (¼, ¼, ¼) and 0.01 eV of Gaussian smearing. The meta-GGA r²SCAN and the screened hybrid HSE06 each relaxed all the atoms, at a fixed lattice. The learned potential PET-MAD proposed the forms. Each defect is in its lowest held charge, and a group such as OH is whole unless a note says otherwise. A layer's band edges are calculated apart, in the same functional on a k-mesh, and lined up by the potential at its inner atoms. They are the bulk material's, and lack a thin layer's confinement, though a monolayer's are those of the lone sheet. A crystal's have r²SCAN's shift from spin–orbit coupling, which nothing else has, and a glass's lie in the tails of its bands. Against 10 measured activation energies of H₂'s reaction with dangling bonds and of the H's loss, with zero-point terms, HSE06 was 0.35 eV off on average (16% of their size). That missed our marks, but beat predicting no change between like cases. The others' mean misses were: HISS 0.36 eV (17%), r²SCAN 0.39 eV (18%). At the Si and Ge of a channel, its barriers counted from H₂ in the gas were on average 0.33 eV too low (21%), and its energies to free an H atom 0.48 eV too high (18%). Some of the measured barriers count from H₂ dissolved in the oxide, which could move that first error by 0.1 eV (6%) either way. Those are all in Si, SiGe, SiC or SiO₂, and no other material's, passivant's or step's energy was checked. r²SCAN's anharmonic X–H stretches were on average 2.6% from 12 measured ones, some of them on free surfaces. That failed our check, as it did no better between like cases than predicting no change. Against 10 measured levels of dangling bonds at Si and SiC under SiO₂, HSE06 was 0.58 eV off on average (28% of the gap). That failed our check, as it did no better between like cases than predicting no change. On Si its +1/0 levels were on average 0.31 eV too low (28%), and its 0/−1 levels 0.13 eV too high (12%). On SiC those of a C adatom over a second-layer C, which may not be the measured centre, were 2.01 eV too high (62%). On the hollow site, which was tried afterwards, its +1/0 level was 0.43 eV too low (13%), and its 0/−1 level 0.92 eV too high (28%). Against 46 measured levels of main-group defects in bulk crystals, placed in the middle of such stacks' channels, HSE06 gave a value for 43, and was 0.13 eV off on average (7% of the gap). That missed our marks, but beat predicting no change between like cases. Against 24 measured levels of transition metals placed likewise, HSE06 was 0.18 eV off on average (13% of the gap). That passed our check. Against 9 measured levels in insulators, which are less surely assigned, HSE06 gave a value for 7, and was 0.54 eV off on average (8% of the insulator's calculated gap), mostly too low. That missed our marks, but beat predicting no change between like cases. Against 36 measured valence offsets at insulators, HSE06 was 0.73 eV off on average (36% of their size), mostly too low. That missed our marks, but beat predicting no change between like cases. HSE06's isotropic hyperfine couplings were a median of 22% from 9 measured ones. That missed our marks, but beat predicting no change between like cases. For Si₃N₄ on the polar faces of GaN, the HSE06 barrier for holes from amorphous Si₃N₄ into GaN, at its (0001) face, is 0.10 eV (23%) over the median of 4 laboratories' measurements, which span 1.6 eV. For Si₃N₄ on the polar faces of GaN, the HSE06 barrier for holes from GaN into amorphous Si₃N₄, at its (000-1) face, is 0.51 eV (11% of the latter layer's calculated gap) under the median of 2 laboratories' measurements. At the nitride's K centre (a dangling bond on Si with three N behind it), HSE06 had the neutral's spin on that Si, as measured, at 6 of 6 sites, and the measured negative U at 2 of 6 sites (with no value at 1). The mean of its two levels was 1.22 eV too low (27% of the gap). This is no independent check. "}, {"for": ["25%: a dangling bond on N, backed by two Si, with Al₀.₂₅Ga₀.₇₅N"], "about": "Plane-wave PAW DFT, with waves that fade out about a cutoff of 510 eV and end at 561, the one k-point (¼, ¼, ¼) and 0.01 eV of Gaussian smearing. The meta-GGA r²SCAN and the screened hybrid HSE06 each relaxed all the atoms, at a fixed lattice. The learned potential PET-MAD proposed the forms. Each defect is in its lowest held charge, and a group such as OH is whole unless a note says otherwise. A layer's band edges are calculated apart, in the same functional on a k-mesh, and lined up by the potential at its inner atoms. They are the bulk material's, and lack a thin layer's confinement, though a monolayer's are those of the lone sheet. A crystal's have r²SCAN's shift from spin–orbit coupling, which nothing else has, and a glass's lie in the tails of its bands. Against 10 measured activation energies of H₂'s reaction with dangling bonds and of the H's loss, with zero-point terms, HSE06 was 0.35 eV off on average (16% of their size). That missed our marks, but beat predicting no change between like cases. The others' mean misses were: HISS 0.36 eV (17%), r²SCAN 0.39 eV (18%). At the Si and Ge of a channel, its barriers counted from H₂ in the gas were on average 0.33 eV too low (21%), and its energies to free an H atom 0.48 eV too high (18%). Some of the measured barriers count from H₂ dissolved in the oxide, which could move that first error by 0.1 eV (6%) either way. Those are all in Si, SiGe, SiC or SiO₂, and no other material's, passivant's or step's energy was checked. r²SCAN's anharmonic X–H stretches were on average 2.6% from 12 measured ones, some of them on free surfaces. That failed our check, as it did no better between like cases than predicting no change. Against 10 measured levels of dangling bonds at Si and SiC under SiO₂, HSE06 was 0.58 eV off on average (28% of the gap). That failed our check, as it did no better between like cases than predicting no change. On Si its +1/0 levels were on average 0.31 eV too low (28%), and its 0/−1 levels 0.13 eV too high (12%). On SiC those of a C adatom over a second-layer C, which may not be the measured centre, were 2.01 eV too high (62%). On the hollow site, which was tried afterwards, its +1/0 level was 0.43 eV too low (13%), and its 0/−1 level 0.92 eV too high (28%). Against 46 measured levels of main-group defects in bulk crystals, placed in the middle of such stacks' channels, HSE06 gave a value for 43, and was 0.13 eV off on average (7% of the gap). That missed our marks, but beat predicting no change between like cases. Against 24 measured levels of transition metals placed likewise, HSE06 was 0.18 eV off on average (13% of the gap). That passed our check. Against 9 measured levels in insulators, which are less surely assigned, HSE06 gave a value for 7, and was 0.54 eV off on average (8% of the insulator's calculated gap), mostly too low. That missed our marks, but beat predicting no change between like cases. Against 36 measured valence offsets at insulators, HSE06 was 0.73 eV off on average (36% of their size), mostly too low. That missed our marks, but beat predicting no change between like cases. HSE06's isotropic hyperfine couplings were a median of 22% from 9 measured ones. That missed our marks, but beat predicting no change between like cases. For Si₃N₄ on the polar faces of Al₀.₂₅Ga₀.₇₅N, the HSE06 barrier for holes from Al₀.₂₅Ga₀.₇₅N into amorphous Si₃N₄, at its (0001) face, is 0.83 eV (19% of the latter layer's calculated gap) under one laboratory's measurement. For Si₃N₄ on the polar faces of Al₀.₂₅Ga₀.₇₅N, the HSE06 barrier for electrons from Al₀.₂₅Ga₀.₇₅N into amorphous Si₃N₄, at its (0001) face, is 0.70 eV (94%) over one laboratory's measurement. At the nitride's K centre (a dangling bond on Si with three N behind it), HSE06 had the neutral's spin on that Si, as measured, at 6 of 6 sites, and the measured negative U at 2 of 6 sites (with no value at 1). The mean of its two levels was 1.22 eV too low (27% of the gap). This is no independent check. "}], "members": [{"member": "0%: a dangling bond on N, backed by two Si, with GaN", "note": "At mid-gap HSE06 has the charge −1 when bare, and 0 with the passivant. ", "HSE06": -2.17, "HISS": -2.31, "r²SCAN": -1.94}, {"member": "25%: a dangling bond on N, backed by two Si, with Al₀.₂₅Ga₀.₇₅N", "note": "At mid-gap HSE06 has the charge −1 when bare, and 0 with the passivant. ", "HSE06": -2.18, "HISS": -2.31, "r²SCAN": -1.94}], "agreement": {"margin": 0.05, "all methods": {"on_each_member's_sign": {"agree": 2, "disagree": 0}, "on_each_pair's_order": {"agree": 0, "disagree": 0, "too_close_to_tell": 1}}, "HISS against HSE06": {"on_each_member's_sign": {"agree": 2, "disagree": 0}, "on_each_pair's_order": {"agree": 0, "disagree": 0, "too_close_to_tell": 1}, "mean_difference": -0.135, "mean_absolute_difference_as_percent_of_the_mean_size": 6.2, "mean_absolute_difference_in_changes_between_members_as_percent_of_their_mean_size": null}, "r²SCAN against HSE06": {"on_each_member's_sign": {"agree": 2, "disagree": 0}, "on_each_pair's_order": {"agree": 0, "disagree": 0, "too_close_to_tell": 1}, "mean_difference": 0.235, "mean_absolute_difference_as_percent_of_the_mean_size": 10.8, "mean_absolute_difference_in_changes_between_members_as_percent_of_their_mean_size": null}}}]}